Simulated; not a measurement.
{"formula": "Ta5Nb4W", "space_group": "P4/mmm", "property": "plasma frequency and Fermi velocity", "method": {"name": "r²SCAN", "program": "The DFT code and BoltzTraP2 26.3.1", "known_error": "In our tests on 28 metals, its plasma frequencies missed the measured ones by 13% in the median and were mostly too high, most of all in the magnets Fe and FeSn, at 1.7 and 2.6 times the measured."}, "notes": ["BoltzTraP2 interpolated the bands from 1890 irreducible k-points. The sums over the Fermi surface are at 300 K, without spin–orbit coupling. The plasma frequency is Drude's, unscreened. All electrons are taken to have one mean free path λ, which isn't calculated. Correlations that make electrons heavier are left out."], "structure": {"cell": {"a": 3.283, "c": 16.503}, "sites": [["Ta", "1a", 0, 0, 0], ["Ta", "2g", 0, 0, 0.2019], ["Ta", "2g", 0, 0, 0.4046], ["Nb", "2h", 0.5, 0.5, 0.1011], ["Nb", "2h", 0.5, 0.5, 0.3021], ["W", "1d", 0.5, 0.5, 0.5]], "relaxed_in": "r²SCAN", "starting_structure": "a calculated one from the Alexandria database"}, "values": {"plasma_frequency_eV": 7.56, "rms_fermi_velocity_1e5_m_per_s": 5.67, "resistivity_times_mean_free_path_1e-16_ohm_m2": 5.17, "lowest_plasma_frequency_eV": 6.14, "highest_plasma_frequency_eV": 8.18, "resistivity_times_mean_free_path_along_best_axis_1e-16_ohm_m2": 4.37, "resistivity_times_mean_free_path_along_worst_axis_1e-16_ohm_m2": 8.19}, "ground_state": {"method": "r²SCAN", "program": "dft", "energy_above_hull_meV_per_atom": 16, "magnetic_order": "none"}, "notes_on_the_results": {"notes": ["The plasma frequency is 8.18 eV in the ab plane and 6.14 along c, with a root mean square of 7.56. On their own k-mesh, these sums have 1.21 states per eV and atom at the Fermi level.", "The resistivity times λ is 4.37 × 10⁻¹⁶ Ω m² in the ab plane and 8.19 along c, with a harmonic mean of 5.17."]}, "run_times": {"this_property": ["r²SCAN single point with band energies (10 atoms, 288 k-points, bands at 56 k-points): 11 s on 4 vCPUs (AMD EPYC).", "r²SCAN single point with band energies, 9 runs (10 atoms, 288 k-points): from 12 s (bands at 128 k-points) to 24 s (bands at 945 k-points) on 16 vCPUs (AMD EPYC), summing to 2.8 min.", "BoltzTraP2, band interpolation and Boltzmann transport, 5 runs (10 atoms, 15 bands): from 7 s (56 irreducible k-points) to 35 s (1,890 irreducible k-points) on 4 vCPUs (AMD EPYC), summing to 76 s.", "Together these used 51 vCPU-minutes."]}}